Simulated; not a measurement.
{"formula": "Ba2SnF8", "space_group": "C2/m", "property": "electric field gradients and quadrupole couplings", "method": {"name": "r²SCAN", "program": "dft", "known_error": "In our tests on 74 crystals, 83 quadrupole couplings of various elements lay typically 10% from the measured ones, and within 25% four times in five, though small ones can be far off."}, "notes": ["The gradients are for atoms at rest. Vzz is the tensor's principal value of largest size. A coupling is the size of eQVzz/h, for the isotope's tabulated quadrupole moment Q (Stone, IAEA, INDC(NDS)-0833, 2021). A site's number counts its element's sites in the structure's order.", "Spin–orbit coupling is left out, which can move the gradients at and beside Sn. In our tests it moved some heavy elements' by next to nothing, and Bi's in Bi₂Se₃ by over half.", "The remaining notes are on the crystal's structure and ground state.", "The gap of a halide in r²SCAN is typically 25 to 35% too narrow, by our tests."], "values": {"sites": {"Ba": {"Vzz_1e21_V_per_m2": 12.3, "asymmetry": 0.22, "Vzz_axis": "along b", "isotope": "137Ba", "quadrupole_coupling_size_MHz": 70.2, "highest_NQR_line_MHz": 35.4}, "Sn": {"Vzz_1e21_V_per_m2": -7.37, "asymmetry": 0.44}, "F1": {"Vzz_1e21_V_per_m2": 12.6, "asymmetry": 0.08}, "F2": {"Vzz_1e21_V_per_m2": 0.55, "asymmetry": 0.4}, "F3": {"Vzz_1e21_V_per_m2": 11.0, "asymmetry": 0.23}}}, "structure": {"cell": {"a": 10.735, "b": 8.048, "c": 4.952, "beta": 109.13}, "sites": [["Ba", "4i", 0.3363, 0, 0.6409], ["Sn", "2a", 0, 0, 0], ["F", "4i", 0.1121, 0, 0.7611], ["F", "4i", 0.4111, 0, 0.1928], ["F", "8j", 0.1197, 0.1707, 0.2442]], "relaxed_in": "r²SCAN", "starting_structure": "a calculated one from the Alexandria database"}, "ground_state": {"method": "r²SCAN", "program": "dft", "energy_above_hull_meV_per_atom": 35, "magnetic_order": "none"}, "run_times": {"this_property": ["r²SCAN single point with electric field gradients (11 atoms, 200 k-points): 16 s on 4 vCPUs (AMD EPYC)."]}}